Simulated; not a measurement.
{"title": "A matched pair for the selective deposition of Mo: MoO₂Br₂, with no inhibitor, on TaN(100) and on SiO₂", "precursor": "MoO₂Br₂ [dibromodioxomolybdenum]", "co-reactant": "H₂ [hydrogen]", "series": ["Selective deposition: MoO₂Br₂ [dibromodioxomolybdenum], with no inhibitor, on two surfaces. The first is each member in turn, and the second is amorphous SiO₂ with 4.1 OH per nm²", "Selective deposition: each precursor, with no inhibitor, on two surfaces. The first is bare cubic TaN(100), distorted, and the second is amorphous SiO₂ with 4.1 OH per nm²"], "method": "Plane-wave PAW DFT, on periodic slabs. Learned potentials quenched any glass and proposed the poses and paths, and r²SCAN+rVV10 refined the lowest, so it gives the structures, bond lengths and charges. The other functionals' energies are single points on those structures, with hybrids only where the slab has a gap. A lower pose or path may exist, and only a few sorts of first reaction were searched.", "known_errors": "Such calculations failed our test of whether they predict a measured selectivity. A kinetic rule, which we fixed beforehand, turned their energies into a call of growth on one surface, on the other, or with no selectivity. It was right for 22 of 50 published cases (44%), where always saying “no selectivity” is right for 25. Of the 25 selective cases it got 6 and had 3 backwards, and it called 9 of the other 25 selective. Where all the functionals agreed it was right for 19 of 38. On 24 further cases it got 11, as does that same guess. This tests the slabs, the energies and that rule together, and says nothing of any one energy's accuracy. The simpler comparisons of rates that are given here weren't tested themselves, and neither they nor the methods' agreement should be read as a forecast of whether or where a film grows. Each surface is one small, ideal patch, which is taken to stay as it is. A rate is that of the most reactive site that was found, however scarce, so a face with few such sites can seem as reactive as one with many. Steps, grain boundaries, dirt, later reactions, the precursor's decomposition in the gas and the growth of nuclei are left out, so a ratio of first steps' rates isn't a film's selectivity. This method's transition states missed our check against measurements: r²SCAN+rVV10 put 18 of 19, mostly of small molecules on silicon and metals, lower against the gas than experiments do, and was off by 0.38 eV on average (76% of their mean size, or 3.7 decades in a rate at 250 °C), and rev-vdW-DF2 by 0.30 eV (59%). A second check judged r²SCAN+rVV10's mean errors by pass marks that we fixed beforehand. Its measurements are mostly of small molecules, and its desorptions mostly of weakly bound ones, near 200 K. The 55 free-energy barriers to desorption from metals were 22% off, mostly too high, which passes, but is no better than guessing one value for all (rev-vdW-DF2 was 30% off, mostly too low, and misses). Without Au and Ag r²SCAN+rVV10's error is 32%, which would miss. The 31 on bare oxides and graphite were 18% off, which passes (rev-vdW-DF2 was 29% off, and misses). The 20 prefactors of desorption were 1.5 decades off, mostly too high, which only just passes, but is no better than guessing one value for all. The 16 free-energy barriers to a first reaction on metals were 26% off, mostly too low, which misses (rev-vdW-DF2 was 26% off, mostly too low, and misses). The 14 free-energy barriers to a layer's decomposition on metals were 51% off, mostly too high, which misses, and is no better than guessing one value for all (rev-vdW-DF2 was 50% off, and misses). The worst was four times too high, in a perfect layer that left its fragments no free site, and 3 more layers gave no value. The 10 chances that a precursor reacts at a collision were 4.2 decades off, too high in 8, which misses, and is no better than guessing one value for all (rev-vdW-DF2 was 4.0 decades off, too high in 8, and misses). About half of those references are our estimates from the dose that saturates a face, whereas the calculation is for its best site. The 12 chances that H₂ or CH₄ reacts at a collision with a metal were 1.6 decades off, too high in 12, which passes (rev-vdW-DF2 was 1.0 decades off, too high in 10, and passes). The 43 full layers' densities were 27% off, which misses. On metals the outcome was right for 42 of 43 molecules that react on heating, and 18 of 27 that leave whole, which misses. Another 5 of its slowest cases hadn't ended. No rate was checked for a precursor of Mo, Ru or Hf, on a native oxide, or for any precursor on a layer. The TaN(100) slab isn't in its lowest form. The values here count from the slab as it was prepared, unless they say otherwise. We didn't test whether a state has taken a lower form. Our TaN(100) has only three planes, which may be too few. The SiO₂ slab isn't in its lowest form. The values here count from the slab as it was prepared, unless they say otherwise.", "definitions": "Energies are electronic ones, in eV, with no zero-point term. A binding energy, a top and a reaction energy count from the surface and the molecule apart, and are negative where they lie lower. A reaction's top is its highest saddle, or what stands in for one, and its products may lie higher still. Its barrier is that top above the whole molecule's bound state, as it's given. No barrier was searched between that state and the gas or a path's start, so the desorption barrier is taken as the binding's size. A reaction's values are those of the site where its path was followed, and its product may lie lower at another. A table of the fastest reaction's rates takes each method's own fastest at each temperature. A star marks what is bound to the surface, and ·H a molecule or ligand that has taken up a hydrogen.", "rates": {"about": "Rates are by transition-state theory, from each named method's energies on r²SCAN+rVV10's structures, with a value for each temperature. The spread is the range of the methods' logarithms. rev-vdW-DF2 and optB88-vdW are close kin, so their agreement shows little. Gases are ideal, with their translation, rigid rotation, symmetry number and spin. Calculated vibrations are r²SCAN+rVV10's harmonic ones, of the whole molecule and of the surface's light atoms that it engages. A small imaginary one counts as real, and any under 50 cm⁻¹ is raised to that. Estimated vibrations come from a rule of ours, which turns a gas's rigid motions into soft vibrations and is fitted to calculated ones, so their prefactors are only typical ones. On 919 calculated states, most of them outside that fit, it misses the free energy's thermal part by 12% on average (about 13-fold in a rate at 280 °C), and by far more with bulky ligands, so it's shifted to match a like calculated state where there is one. Where H₂ meets a precursor's fragment, the estimate for a top or an added product is instead the median of the like calculated ones, which misses those by 7% on average. Every site is taken to cover 0.2 nm², to match the calculated one, to ignore its neighbours and to trap each molecule that strikes it while it's empty. Desorption follows from that by detailed balance. “At once” marks a constant over kT/h, about 10¹³ s⁻¹, where this theory fails and no spread is given. A reaction's rate is how fast an unreacted site is converted for good, if that were its only reaction. A product can fall back until its by-product leaves, or until a further step uses it up, which is assumed to take a second. Only the time that a site spends unreacted is counted, so a rate can exceed that step's. An H atom that splits off an arriving molecule on a metal is assumed not to return. The rate includes the wait for a molecule, so it can't exceed the collisions, and methods that all reach that limit may still differ on the barrier. Tunnelling, other conformers and a weakly bound molecule's free gliding are left out, so the spread isn't the whole error. These are single steps on an ideal face, and not rates of growth.", "celsius": [250, 400, 550], "pressures_Pa": {"precursor": 10, "co-reactant": 100}}, "surfaces": {"TaN(100)": {"is": "bare cubic TaN(100), distorted", "note": "Real cubic TaN has vacancies. This perfect, thin slab distorts, which lifts one top N in four and lowers the energy by about 0.17 eV for each top Ta. That pattern is this cell's, not a measured one, and an adsorbate can change it.", "work_function_eV": {"r²SCAN+rVV10": 3.34}}, "SiO₂": {"is": "amorphous SiO₂ with 4.1 OH per nm²", "note": "This is one patch of 1.5 nm² of one glass, whose sites differ from each other and from other patches'. It has strained small rings, and hollows about 5 Å deep.", "slab's_band_edges_from_the_vacuum_eV": {"r²SCAN+rVV10": {"highest_filled": -8.15, "lowest_empty": -1.93}, "HSE06-D3(BJ)": {"highest_filled": -9.09, "lowest_empty": -1.75}}}}, "precursor_on_the_clean_surfaces": {"SiO₂": {"cell": "1.45 nm², 101 atoms before the gas, 1×1 k-points and 540 eV", "whole_molecule": {"held_by": "2 hydrogen bonds between its O and the face's H", "shortest_distances_Å": {"its O to the face's H": 1.87}, "bader_charge_of_the_bound_molecule_e": 0.04, "binding_energy_eV": {"r²SCAN+rVV10": -0.89, "rev-vdW-DF2": -0.82, "optB88-vdW": -1.07, "HSE06-D3(BJ)": -1.15, "ωB97M-V": -0.86, "spread": "0.33 eV (37%)"}, "vibrations": "calculated", "desorption": {"log10_prefactor_per_second_at_400_C": 17.6, "log10_rate_constant_per_second": {"r²SCAN+rVV10": [10.3, 11.9, 12.9], "rev-vdW-DF2": [10.9, 12.4, "at once"], "optB88-vdW": [8.6, 10.6, 11.8], "HSE06-D3(BJ)": [7.8, 10.0, 11.4], "ωB97M-V": [10.6, 12.1, 13.1], "spread": [3.1, 2.4, null]}}}, "fastest_reaction_by_r²SCAN+rVV10_at_400_C": {"equation": "O–H* + MoO₂Br₂ → O–MoO₂Br* + HBr", "sort": "exchange of its Br with the face's O–H", "lengths_at_its_top_Å": {"O–H, parting": 1.15, "H–Br, forming": 1.75, "Mo–O, forming": 2.05}, "barrier_eV": {"r²SCAN+rVV10": 0.84, "rev-vdW-DF2": 0.97, "optB88-vdW": 1.07, "HSE06-D3(BJ)": 1.09, "ωB97M-V": 0.87, "spread": "0.25 eV (30%)"}, "reaction_energy_with_the_by_product_in_the_gas_eV": {"r²SCAN+rVV10": 0.16, "rev-vdW-DF2": 0.26, "optB88-vdW": 0.13, "HSE06-D3(BJ)": 0.12, "ωB97M-V": 0.05, "spread": "0.21 eV (131%)"}, "desorption_barrier_of_the_by_product_eV": {"r²SCAN+rVV10": 0.38, "rev-vdW-DF2": 0.34, "optB88-vdW": 0.39, "HSE06-D3(BJ)": 0.4, "ωB97M-V": 0.32, "spread": "0.08 eV (21%)"}, "vibrations": "calculated", "log10_prefactor_per_second_at_400_C": 12.6}, "log10_rate_of_the_fastest_reaction_per_site_per_second": {"r²SCAN+rVV10": [-0.5, -0.7, -0.7], "rev-vdW-DF2": [-2.4, -2.1, -1.9], "optB88-vdW": [-1.0, -1.1, -1.0], "HSE06-D3(BJ)": [-0.4, -0.6, -0.7], "ωB97M-V": [-1.1, -1.1, -1.1], "spread": [2.0, 1.5, 1.2]}, "other_reactions": [{"equation": "O–H* + MoO₂Br₂ → O–MoOBr₂(OH)*", "notes_on_the_results": {"doubts": ["At 400 °C its product mostly falls back."]}}]}}, "co_reactant_on_the_clean_surface": {"TaN(100)": {"cell": "1.54 nm², 96 atoms before the gas, 3×3 k-points and 510 eV", "doubts": ["Some of these results are doubtful; see the notes after them."], "whole_molecule": {"held_by": "no bond or hydrogen bond, going by distances", "shortest_distances_Å": {"its H to the face's Ta": 2.24}, "bader_charge_of_the_bound_molecule_e": 0.0, "binding_energy_eV": {"r²SCAN+rVV10": -0.19, "rev-vdW-DF2": -0.08, "optB88-vdW": -0.08, "spread": "0.11 eV (58%)"}, "vibrations": "calculated", "desorption": {"log10_rate_constant_per_second": {"r²SCAN+rVV10": ["at once", "at once", "at once"], "rev-vdW-DF2": ["at once", "at once", "at once"], "optB88-vdW": ["at once", "at once", "at once"]}}}, "fastest_reaction_by_r²SCAN+rVV10_at_400_C": {"equation": "H₂ → H* + H*, on the face's metal atoms", "doubts": ["Some of these results are doubtful; see the notes after them."], "sort": "scission of its H–H bond on the face's metal atoms", "lengths_at_its_top_Å": {"H–H, parting": 1.07}, "bader_charge_of_the_gas's_atoms_at_its_end_e": -0.92, "barrier_eV": {"r²SCAN+rVV10": 0.33, "rev-vdW-DF2": 0.38, "optB88-vdW": 0.4, "spread": "0.07 eV (21%)"}, "top_eV": {"r²SCAN+rVV10": 0.13, "rev-vdW-DF2": 0.3, "optB88-vdW": 0.32, "spread": "0.19 eV (146%)"}, "reaction_energy_eV": {"r²SCAN+rVV10": -1.17, "rev-vdW-DF2": -0.83, "optB88-vdW": -0.94, "spread": "0.34 eV (29%)"}, "vibrations": "calculated", "log10_prefactor_per_second_at_400_C": 12.2, "notes_on_the_results": {"doubts": ["By r²SCAN+rVV10 at 400 °C its H could return within a second, so its rate holds only if that H is carried off."]}}, "log10_rate_of_the_fastest_reaction_per_site_per_second": {"r²SCAN+rVV10": [2.7, 2.9, 3.1], "rev-vdW-DF2": [1.1, 1.7, 2.1], "optB88-vdW": [0.9, 1.6, 2.0], "spread": [1.8, 1.3, 1.1]}, "other_reactions": [{"equation": "H₂ → H* + H*, with one H going to the face's N", "r²SCAN+rVV10": {"top_eV": 0.4, "reaction_energy_eV": -0.54}, "notes_on_the_results": {"doubts": ["At 400 °C its product mostly falls back."]}}], "notes_on_the_results": {"doubts": ["The single point of the bound molecule has a force of 0.13 eV/Å, where the run that made its structure had 0.02. That run had no spin, and the single point has moments."]}}}, "co_reactant_on_what_the_precursor_leaves_at_250_C": {"SiO₂": {"the_fragment": "It's the product of O–H* + MoO₂Br₂ → O–MoO₂Br* + HBr. The fragment is taken as given. By r²SCAN+rVV10 at 250 °C and 10 Pa it forms at 10^-0.5 s⁻¹ for each site. An atom that is called the face's may be the fragment's.", "cell": "1.45 nm², 104 atoms before the gas, 1×1 k-points and 540 eV", "whole_molecule": {"held_by": "no bond or hydrogen bond, going by distances", "shortest_distances_Å": {"its H to the face's H": 2.07}, "bader_charge_of_the_bound_molecule_e": 0.01, "binding_energy_eV": {"r²SCAN+rVV10": -0.13, "rev-vdW-DF2": -0.15, "optB88-vdW": -0.17, "HSE06-D3(BJ)": -0.17, "ωB97M-V": -0.14, "spread": "0.04 eV (31%)"}, "vibrations": "calculated", "desorption": {"log10_prefactor_per_second_at_400_C": 12.8, "log10_rate_constant_per_second": {"r²SCAN+rVV10": [12.7, 12.7, 12.7], "rev-vdW-DF2": [12.5, 12.6, 12.6], "optB88-vdW": [12.3, 12.4, 12.5], "HSE06-D3(BJ)": [12.3, 12.5, 12.5], "ωB97M-V": [12.6, 12.6, 12.7], "spread": [0.4, 0.3, 0.2]}}}, "fastest_reaction_by_r²SCAN+rVV10_at_400_C": {"equation": "MoO₂Br* + H₂ → MoHO₂* + HBr", "sort": "transfer of its hydrogen to the fragment's Br", "reaction_energy_with_the_by_product_in_the_gas_eV": {"r²SCAN+rVV10": 1.45, "rev-vdW-DF2": 1.38, "optB88-vdW": 1.44, "HSE06-D3(BJ)": 1.31, "ωB97M-V": 1.21, "spread": "0.24 eV (17%)"}, "the_same_with_the_product_settled_to_a_lower_form_which_the_rates_do_not_use_eV": {"r²SCAN+rVV10": 1.07, "rev-vdW-DF2": 1.04, "optB88-vdW": 1.12, "HSE06-D3(BJ)": 0.94, "ωB97M-V": 0.86, "spread": "0.26 eV (24%)"}, "desorption_barrier_of_the_by_product_eV": {"r²SCAN+rVV10": 0.33, "rev-vdW-DF2": 0.3, "optB88-vdW": 0.32, "HSE06-D3(BJ)": 0.3, "ωB97M-V": 0.1, "spread": "0.23 eV (70%)"}, "vibrations": "calculated", "notes_on_the_results": {"doubts": ["Its energy rises all the way to its products, with no transition state."]}}, "log10_rate_of_the_fastest_reaction_per_site_per_second": {"r²SCAN+rVV10": [-7.6, -4.8, -3.0], "rev-vdW-DF2": [-7.0, -4.3, -2.7], "optB88-vdW": [-7.5, -4.7, -2.9], "HSE06-D3(BJ)": [-6.4, -3.8, -2.2], "ωB97M-V": [-6.8, -4.3, -2.6], "spread": [1.2, 1.0, 0.8]}, "other_reactions": [{"equation": "MoO₂Br* + H₂ → MoHOBr(OH)*", "doubts": ["Some of these results are doubtful; see the notes after them."], "r²SCAN+rVV10": {"top_eV": 1.3, "reaction_energy_eV": -0.04}, "notes_on_the_results": {"doubts": ["At 400 °C its product mostly falls back.", "Another proposed path, which might be lower, came to nothing in DFT."]}}]}}, "comparison": {"about": "These are calculated steps on ideal slabs, and no forecast of whether or where a film grows, even where the methods agree. A rule that we built on such steps called 22 of 50 published cases of selective deposition rightly (44%), where always saying “no selectivity” gets 25. What follows comes from the same states as the rates above. The precursor's uptake is how often an empty site gains it for at least a second. Where the bound molecule stays that long, every collision is assumed to count, less any that a calculated saddle before that state turns back. Otherwise it's the collisions times the chance of its likeliest reaction that leaves its central atom there. It has a range where a product can fall back or carry that atom off, or where the whole molecule, if it ignored its neighbours, would fill most sites but leaves within a second, as the further step that uses that state up takes a second or no time. Where r²SCAN+rVV10 has a by-product leave within that second, its calculated exit is the further step, and gives no range.", "log10_of_the_precursor's_uptake_on_TaN(100)_over_that_on_SiO₂": {"r²SCAN+rVV10": ["2.2 to 4.6", "2.8 to 4.7", "3.2 to 4.7"], "rev-vdW-DF2": ["3.4 to 6.5", "3.8 to 6.2", "4.0 to 6.0"], "optB88-vdW": ["2.3 to 5.2", "2.9 to 5.1", "3.2 to 5.1"], "spread": [1.9, 1.5, 1.3]}, "at_400_C": "By r²SCAN+rVV10, on TaN(100) the precursor binds by 6.8 eV and stays, and is assumed to be taken up at every collision, which is an upper limit, as any barrier on its way in is left out. On SiO₂ the precursor is taken up by reacting (O–H* + MoO₂Br₂ → O–MoO₂Br* + HBr), at about 10^-1 s⁻¹, or at about 10^1 s⁻¹ if the product of another path (O–H* + MoO₂Br₂ → O–MoOBr₂(OH)*), which can fall back, is used up at once. Its calculated uptake is at least tenfold faster on TaN(100) by all 3 methods."}, "run_times": {"about": "Measured hours of all the calculations that this pair draws on, most of which other records share. A card is a GPU.", "programs": ["dft", "dft", "PET-MAD-S 1.6.0", "dft-python", "simple-dftd3 1.7"], "r²SCAN+rVV10": {"core_hours": 2029.4}, "rev-vdW-DF2": {"core_hours": 118.49}, "optB88-vdW": {"core_hours": 125.15}, "HSE06-D3(BJ)": {"core_hours": 5.14, "card_hours": 0.06}, "ωB97M-V": {"core_hours": 31.94, "card_hours": 0.12}, "searches, and other runs": {"core_hours": 490.79, "card_hours": 0.12}}}